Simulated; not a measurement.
{"formula": "TlPdF6", "space_group": "P-1", "property": "magnetic ground state among collinear orders", "method": {"name": "r²SCAN", "program": "dft", "known_error": "On insulators without a U in our tests, it told rightly whether a magnet has a net moment or is an antiferromagnet in 124 of 135, missed measured ordered moments by 0.4 μB on average, and gave an order to 9 of 22 that really have none. Its competing phases and elements may have used any of our builds. Put on one zero, their energies agreed within 0.13 meV per atom in nine of ten, but about one magnetic run in fifty ended in another state."}, "notes": ["The moments are spins alone, and a site's is that within a sphere whose radius is about 0.4 of its atom's shortest bond.", "A label such as F2 counts that element's sites, in the structure's order.", "The values with spin–orbit coupling rest on a further run, with no atom moved and the spins started along c. All the others leave it out."], "caution": "Some of these results are doubtful; see the notes after them.", "structure": {"cell": {"a": 5.047, "b": 5.141, "c": 5.675, "alpha": 66, "beta": 63.91, "gamma": 62.34}, "sites": [["Tl", "1a", 0, 0, 0], ["Pd", "1h", 0.5, 0.5, 0.5], ["F", "2i", 0.1089, 0.4238, 0.7401], ["F", "2i", 0.2551, 0.9082, 0.2489], ["F", "2i", 0.4367, 0.731, 0.7336]], "relaxed_in": "r²SCAN", "starting_structure": "a calculated one from the Alexandria database"}, "values": {"magnetic_order": "antiferromagnetic", "kind_of_order_is_decided_in_this_method": true, "net_moment_μB_per_formula_unit": 0.0, "site_moments_μB": {"Pd": [0.6, -0.6], "F2": [0.09, -0.09]}, "with_spin_orbit": {"sizes_of_spin_moments_μB": {"Pd": 0.6}}, "without_it_on_the_same_k_points": {"sizes_of_spin_moments_μB": {"Pd": 0.6}}, "list_of_orders": [{"order": "the ground state's order (spins opposed in all of the Pd–Pd pairs at 5.05 Å, none at 5.14 Å, all at 5.67 Å and none at 5.70 Å)", "energy_meV_per_magnetic_atom": -3.6}, {"order": "spins opposed in none of the Pd–Pd pairs at 5.05 Å, all at 5.14 Å, all at 5.67 Å and all at 5.70 Å", "energy_meV_per_magnetic_atom": -2.5}, {"order": "spins opposed in none of the Pd–Pd pairs at 5.05 Å, none at 5.14 Å, all at 5.67 Å and all at 5.70 Å", "energy_meV_per_magnetic_atom": -2.0}, {"order": "spins opposed in all of the Pd–Pd pairs at 5.05 Å, all at 5.14 Å, none at 5.67 Å and all at 5.70 Å", "energy_meV_per_magnetic_atom": -1.5}, {"order": "parallel spins", "energy_meV_per_magnetic_atom": 0}]}, "ground_state": {"method": "r²SCAN", "program": "dft", "energy_above_hull_meV_per_atom": 44}, "notes_on_the_results": {"notes": ["By their coarse meshes of k-points, the list's energies can be several meV off.", "Spins are opposed in all of the Pd–Pd pairs at 5.05 Å and in none at 5.14 Å. The spins form alternating (101) layers, 3.9 Å apart.", "This is the lowest state found from nine collinear starts. The list's distances and energies, per Pd, are from rougher runs with fewer k-points, on the structure relaxed from parallel spins. With the full k-points, and relaxed only where that promised a gain, this state lies 3.6 meV per Pd below parallel spins. Relaxing this order promised next to no gain, so its structure is the one to which the parallel start relaxed. The list leaves out further states, from −1.5 up.", "Without a U, the gap in r²SCAN of a compound with moments on an open d shell can be several times too narrow."]}}